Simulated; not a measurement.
{"formula": "Ba5Se4Br", "space_group": "Immm", "property": "orbital make-up of the electronic states", "method": {"name": "r²SCAN+rVV10, with Löwdin's projections of the states", "program": "our DFT code", "known_error": "In our tests on 61 crystals, our DFT code and VASP agreed within 0.05 eV on a centre and 1 point on a share nine times in ten, but another choice of orbitals often changes a share by 10 to 60% of itself, and typically moves a centre by 0.1 eV, or by 0.3 for an early metal's d and 0.7 for a metal's p."}, "notes": ["Our DFT code projects the states on free atoms' orbitals, made orthogonal by Löwdin's method, and our own script averages over energy, so counts and shares are approximate.", "A shell's centre is the mean energy of the middle 80% of its filled states, over all its element's atoms, and its marks are the means around their 10% and 90% points. Its count includes its share of the bonds, so a formally empty shell has one too.", "Energies are from the Fermi level, and states are counted down to −17 eV. A shell may have gaps between its marks, so its centre is a mean and needn't be a level. Weight in a distant band can pull a mark far out, and the centre too.", "Densities of states are of both spins, and are converged to about 5%, except beside narrow peaks and in dips. Those at the Fermi level are averaged over about 0.1 eV, so beside a steep edge they take in its tail.", "The rest of the states lies in shells that aren't named, such as most elements' outer s, or in no orbital, as between the atoms. Most metals' empty p shells aren't projected on, so their neighbours' counts and shares take in part of that weight.", "The empty d shell of Ba is projected on for the shares, and not for the counts.", "The d shell of Ba is wide enough to take in part of the neighbours' states, so its weight at the Fermi level can be too high.", "These states are calculated without spin–orbit coupling, which would split Ba 5p, Br 4p and Se 4p."], "values": {"filled_shells": {"Ba 5p": {"electrons_per_atom": 6.0, "centre_eV": -14.75, "lower_mark_eV": -15.3, "upper_mark_eV": -13.8}, "Se 4p": {"electrons_per_atom": 5.4, "centre_eV": -3.64, "lower_mark_eV": -4.3, "upper_mark_eV": -3.2}, "Br 4p": {"electrons_per_atom": 5.8, "centre_eV": -6.37, "lower_mark_eV": -6.6, "upper_mark_eV": -6.1}}, "states_at_the_fermi_level_per_eV_per_atom": 0.26, "mean_states_per_eV_per_atom_in_ranges_from_the_fermi_level": {"−1.5 to 0 eV": 0.067, "−0.3 to 0 eV": 0.22, "0 to 0.3 eV": 0.32, "0 to 1.5 eV": 0.55}, "shares_at_the_fermi_level_percent": {"Ba 5d": 91, "Se 4p": 4, "Br 4p": 1, "the rest": 4}, "states_at_the_fermi_level_per_eV_per_atom_of_its_element": {"Ba 5d": 0.47, "Se 4p": 0.027, "Br 4p": 0.015}}, "structure": {"cell": {"a": 4.664, "b": 6.578, "c": 23.311}, "sites": [["Ba", "2a", 0, 0, 0], ["Ba", "4i", 0, 0, 0.1993], ["Ba", "4i", 0, 0, 0.3937], ["Se", "4j", 0.5, 0, 0.098], ["Se", "4j", 0.5, 0, 0.2998], ["Br", "2d", 0.5, 0, 0.5]], "relaxed_in": "r²SCAN+rVV10", "starting_structure": "a calculated one from the Alexandria database"}, "ground_state": {"method": "r²SCAN+rVV10", "program": "our DFT code", "energy_above_hull_meV_per_atom": 9, "magnetic_order": "none"}, "notes_on_the_results": {"notes": ["Within 1.5 eV of the Fermi level the density of states, per eV and atom and averaged over about 0.1 eV, is highest (0.79) at the upper end of that range. Unaveraged, it is under 0.002, as in a gap or a very light band, from about −2.94 to −0.64 eV."]}, "run_times": {"this_property": ["Our DFT code, r²SCAN+rVV10 single point with density of states, 2 runs (10 atoms, 8×8×8 k-mesh, 14×14×14 k-mesh for the density of states): 80 s to 1.8 min each on 16 vCPUs.", "Of these, the runs added for the analysis of the shells (methods run: r²SCAN+rVV10) used 21 vCPU-minutes.", "Of these, the runs added for the analysis of the Fermi level (methods run: r²SCAN+rVV10) used 29 vCPU-minutes.", "A calculation may also rest on runs that weren't added for it."]}}